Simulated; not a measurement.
{"molecule": "HNsBu2", "what": "How di-sec-butylamine ionises, takes up an electron and breaks into ions, in the gas", "formula": "C8H19N", "smiles": "CC[C@H](C)N[C@@H](C)CC", "about": "Each species is calculated as one molecule in vacuum, in its lowest form found. Molecules are chosen to fill series, and some have never been made.", "method": {"program": "PySCF 2.15.1, with density fitting. Our own code converges most of its orbitals, by direct minimisation, moves the atoms, and does some of its sums in a faster order.", "structures": "Relaxed in ωB97X-D3(BJ) and def2-TZVP (def2-SVP on C and H past 12 atoms), with core potentials beyond Kr, and with diffuse s and p functions for an anion. Differences of its forces gave the harmonic vibrations. Hirshfeld's charges and spins rest on spherical, spin-restricted Hartree–Fock atoms in their ground configurations, with fractional fillings.", "search": "A neutral's shapes, conformers and spins were searched with the learned potential OrbMol-v2, and then with DFT. Each ion was relaxed in its likely spins, first in def2-SVP, from the neutral's structure, from forms that the potential proposed and, with up to 8 atoms, from stretched and bent ones. It's the lowest form that any start reached, even if its bonds changed. Other isomers weren't searched for, and may lie lower.", "energies": "Differences of single points on those structures, with all electrons and scalar relativity (X2C), in x2c-TZVPPall with diffuse s, p and d functions (on H, x2c-TZVPall with a diffuse s). Each electronic state is the lowest found in ωB97X-D3(BJ), and the other methods start from it. Open shells are unrestricted, and so is a singlet where that was found to lower it. The main method is ωB97M-V, whose VV10 term is added after convergence, and B2GP-PLYP is a double hybrid. Each species has the spin that is lowest in ωB97M-V, unless all three other functionals put another lower. PBE0, and r²SCAN more so, tend to spread a hole or an extra electron too widely, which makes such ions too stable. An anion counts only if it holds its electron, in ωB97M-V and at its own structure, since the energy of one that doesn't depends on the basis.", "CCSD(T)": "On BHandHLYP's determinant of the same state, in x2c-QZVPPall with diffuse s to f functions (on H, x2c-TZVPPall with diffuse s and p). The empty orbitals are cut to the natural ones with fillings over about 10⁻⁴, and MP2 adds the rest. The valence is correlated, with the outer core of groups 1 to 12 and the filled d shell of groups 13 and 14. It isn't extrapolated to a complete basis.", "shared_terms": "Every method's value includes the same spin–orbit shift, from two-component X2C with Boettger's screening, in a split-valence basis, with 30% exact and 70% non-collinear Slater exchange, whose spin part is scaled where a transition metal's spin would otherwise change. In tests that scaling itself lowered a state by up to 0.14 eV (2% of an ionisation energy), and which states had it isn't recorded. The shift can also miss much of a degenerate level's lowering, which matters most in small radicals of heavy metals. Adiabatic values and thresholds are for 0 K, with the same unscaled zero-point energies. Vertical ones have none. An affinity is positive where the anion lies below the neutral.", "neutrals_whose_search_was_refined_in_PBE0-D3(BJ)_in_dft": ["HNsBu2", "C2H5", "NsBu2", "CH3"]}, "checks_against_measurements": ["On 58 measured vertical ionisation energies of main-group molecules (all closed-shell, and mostly halides, hydrides and organics), ωB97M-V is off by a mean of 0.14 eV (1.3%), which passes the limit of 3% that was set beforehand, as do its trends. Its mean signed error is -0.7%, and its largest is 0.64 eV. Its differences between related molecules are 8% off, and 123 of the 123 that are clearly not zero have the right sign. The other methods' mean errors are PBE0-D3(BJ) 2.6% on 58, r²SCAN-D4 3.9% on 58, B2GP-PLYP-D3(BJ) 1.5% on 58, CCSD(T) 0.8% on 57.", "On 34 measured adiabatic ionisation energies of main-group molecules (mostly small hydrides, halides and alkyls, and none of Ga, In, Sn or Zn), ωB97M-V is off by a mean of 0.16 eV (1.6%), which passes the limit of 3% that was set beforehand, as do its trends. Its mean signed error is -1.5%, and its largest is 0.49 eV. Its differences between related molecules are 6% off, and 62 of the 63 that are clearly not zero have the right sign. The other methods' mean errors are PBE0-D3(BJ) 2.0% on 52, r²SCAN-D4 2.6% on 52, B2GP-PLYP-D3(BJ) 1.4% on 52, CCSD(T) 0.7% on 52. Cases that ωB97M-V was probably fitted to don't count for it.", "On 16 measured thresholds of dissociative ionisation (of halomethanes, three hydrides and three carbonyls), ωB97M-V is off by a mean of 0.25 eV (2.1%), which passes the limit of 3% that was set beforehand, as do its trends. Its mean signed error is -2.1%, and its largest is 0.86 eV. Its differences between related molecules are 8% off, and 20 of the 21 that are clearly not zero have the right sign. The other methods' mean errors are PBE0-D3(BJ) 0.8% on 16, r²SCAN-D4 2.1% on 16, B2GP-PLYP-D3(BJ) 4.0% on 16, CCSD(T) 1.0% on 14.", "Vertical affinities and the other thresholds have no check of their own."], "check_of_the_search": "120 of these molecules, of up to 25 atoms, were drawn at random and calculated again from other starts, with twice the search. Of 63 main-group ones, 59 kept their ionisation energies and adiabatic affinity within 0.05 eV (about 0.5% of an ionisation energy), and in 1 a value changed by over 0.2 eV or only one search found the ion. Of 57 with a transition metal, 54 kept their ionisation energies and adiabatic affinity within 0.05 eV (about 0.5% of an ionisation energy), and in none a value changed by over 0.2 eV or only one search found the ion.", "check_in_a_second_code": "Psi4 1.11 repeated ωB97M-V's single points for 56 small molecules drawn at random, from its own first guess and with no search for the electronic state. Of 99 adiabatic ionisation energies and affinities, 88 agree within 0.02 eV (about 0.2% of an ionisation energy, or 1% of an affinity), and 9 differ by over 0.1 eV. In 8 of those Psi4's total energies are the higher, as they would be if it stopped in a higher state. The median difference is 0.3 meV. ", "ionisation": {"vertical_ionisation_energy": {"eV": {"ωB97M-V": 8.28, "PBE0-D3(BJ)": 8.07, "r²SCAN-D4": 7.98, "B2GP-PLYP-D3(BJ)": 8.26, "CCSD(T)": 8.36}, "agreement": "They agree on its sign, and span 0.38 eV (5% of ωB97M-V's).", "of_which_eV": {"spin–orbit": 0.0}}, "adiabatic_ionisation_energy": {"eV": {"ωB97M-V": 7.61, "PBE0-D3(BJ)": 7.41, "r²SCAN-D4": 7.32, "B2GP-PLYP-D3(BJ)": 7.57, "CCSD(T)": 7.69}, "agreement": "They agree on its sign, and span 0.37 eV (5% of ωB97M-V's).", "of_which_eV": {"zero-point": -0.02, "spin–orbit": 0.0}}, "the_ion's_relaxation_from_the_neutral's_structure_in_ωB97M-V_eV": -0.65, "the_orbital_that_is_emptied_in_ωB97M-V": {"percent_on": {"N 2p": 70, "C 2p": 15, "H 1s": 8}, "rms_radius_Å": 1.5, "without_that_electron_it_is_a": "doublet"}}, "attachment": {"notes": ["At the neutral's structure, HNsBu2⁻ isn't bound in these calculations, so no vertical affinity is given.", "No form of HNsBu2⁻ was found that holds its electron and lies less than 1 eV above HNsBu2, in ωB97X-D3(BJ) and without zero-point energy."]}, "breaking": {"a_threshold_is": "The least energy that an electron has to bring, for two parts at rest in their lowest forms. An ion can appear later than that, since no barrier or rate of breaking is calculated, and attachment happens only at the molecule's resonances, which aren't calculated either. A negative threshold means that the step gives out energy. To break a bond into neutrals or an ion pair, an electron usually has to excite the molecule first, which can take several eV more than the energy given. Only the breaks that are listed were calculated, and another, such as one within a ligand or the loss of H2 or HX, may need less.", "breaks": [{"parts": [{"species": "CH3CHNHCH(CH3)CH2CH3", "spins": {"CH3CHNHCH(CH3)CH2CH3": "doublet", "CH3CHNHCH(CH3)CH2CH3⁺": "singlet", "CH3CHNHCH(CH3)CH2CH3⁻": "singlet"}, "in_ωB97M-V_eV": {"adiabatic ionisation energy": 5.05, "adiabatic electron affinity": -0.34}}, {"species": "C2H5", "name": "ethyl radical", "spins": {"C2H5": "doublet", "C2H5⁺": "singlet", "C2H5⁻": "singlet"}, "in_ωB97M-V_eV": {"adiabatic ionisation energy": 7.99, "adiabatic electron affinity": -0.24}}], "thresholds": [{"bond dissociation energy at 0 K": "HNsBu2 → CH3CHNHCH(CH3)CH2CH3 + C2H5", "eV": {"ωB97M-V": 3.33, "PBE0-D3(BJ)": 3.14, "r²SCAN-D4": 2.92, "B2GP-PLYP-D3(BJ)": 3.23, "CCSD(T)": 3.4}, "agreement": "They agree on its sign, and span 0.48 eV (14% of ωB97M-V's).", "of_which_eV": {"zero-point": -0.31, "spin–orbit": 0.0}}, {"dissociative ionisation": "e⁻ + HNsBu2 → CH3CHNHCH(CH3)CH2CH3⁺ + C2H5 + 2 e⁻", "eV": {"ωB97M-V": 8.38, "PBE0-D3(BJ)": 8.28, "r²SCAN-D4": 8.1, "B2GP-PLYP-D3(BJ)": 8.25, "CCSD(T)": 8.46}, "agreement": "They agree on its sign, and span 0.36 eV (4% of ωB97M-V's).", "of_which_eV": {"zero-point": -0.21, "spin–orbit": 0.0}, "dissociation_energy_of_HNsBu2⁺_into_these_in_ωB97M-V_eV": 0.77}, {"dissociative ionisation": "e⁻ + HNsBu2 → CH3CHNHCH(CH3)CH2CH3 + C2H5⁺ + 2 e⁻", "eV": {"ωB97M-V": 11.32, "PBE0-D3(BJ)": 11.31, "r²SCAN-D4": 11.2, "B2GP-PLYP-D3(BJ)": 11.32, "CCSD(T)": 11.49}, "agreement": "They agree on its sign, and span 0.29 eV (3% of ωB97M-V's).", "of_which_eV": {"zero-point": -0.28, "spin–orbit": 0.0}, "dissociation_energy_of_HNsBu2⁺_into_these_in_ωB97M-V_eV": 3.71}, {"dissociative attachment": "e⁻ + HNsBu2 → CH3CHNHCH(CH3)CH2CH3⁻ + C2H5", "eV": {"ωB97M-V": 3.67, "PBE0-D3(BJ)": 3.63, "r²SCAN-D4": 3.37, "B2GP-PLYP-D3(BJ)": 3.64, "CCSD(T)": 3.67}, "agreement": "They agree on its sign, and span 0.30 eV (8% of ωB97M-V's).", "of_which_eV": {"zero-point": -0.4, "spin–orbit": 0.0}}, {"dissociative attachment": "e⁻ + HNsBu2 → CH3CHNHCH(CH3)CH2CH3 + C2H5⁻", "eV": {"ωB97M-V": 3.57, "PBE0-D3(BJ)": 3.53, "r²SCAN-D4": 3.35, "B2GP-PLYP-D3(BJ)": 3.57, "CCSD(T)": 3.62}, "agreement": "They agree on its sign, and span 0.27 eV (8% of ωB97M-V's).", "of_which_eV": {"zero-point": -0.35, "spin–orbit": 0.0}}, {"ion pair": "e⁻ + HNsBu2 → CH3CHNHCH(CH3)CH2CH3⁺ + C2H5⁻ + e⁻", "eV": {"ωB97M-V": 8.62, "PBE0-D3(BJ)": 8.67, "r²SCAN-D4": 8.54, "B2GP-PLYP-D3(BJ)": 8.59, "CCSD(T)": 8.68}, "agreement": "They agree on its sign, and span 0.14 eV (2% of ωB97M-V's).", "of_which_eV": {"zero-point": -0.25, "spin–orbit": 0.0}}]}, {"parts": [{"species": "CH3CH2CH(CH3)NH", "spins": {"CH3CH2CH(CH3)NH": "doublet", "CH3CH2CH(CH3)NH⁺": "singlet", "CH3CH2CH(CH3)NH⁻": "singlet"}, "in_ωB97M-V_eV": {"adiabatic ionisation energy, to CH3CH2CH(CH3)NH⁺ (rearranged)": 4.68, "adiabatic electron affinity": 0.75}, "notes": ["CH3CH2CH(CH3)NH⁺ has 1 stretched or broken C–H bond (2.01 Å) and 1 new N–H contact at a bonding distance (1.01 Å).", "In the search's def2-SVP, the lowest form with the neutral's bonds is a triplet 4.6 eV higher, which may not be a minimum."]}, {"species": "CH3CHCH2CH3", "spins": {"CH3CHCH2CH3": "doublet", "CH3CHCH2CH3⁺": "singlet", "CH3CHCH2CH3⁻": "singlet"}, "in_ωB97M-V_eV": {"adiabatic ionisation energy": 7.09, "adiabatic electron affinity": -0.18}}], "thresholds": [{"bond dissociation energy at 0 K": "HNsBu2 → CH3CH2CH(CH3)NH + CH3CHCH2CH3", "eV": {"ωB97M-V": 3.43, "PBE0-D3(BJ)": 3.24, "r²SCAN-D4": 3.0, "B2GP-PLYP-D3(BJ)": 3.34, "CCSD(T)": 3.48}, "agreement": "They agree on its sign, and span 0.48 eV (14% of ωB97M-V's).", "of_which_eV": {"zero-point": -0.31, "spin–orbit": 0.0}}, {"dissociative ionisation": "e⁻ + HNsBu2 → CH3CH2CH(CH3)NH⁺ (rearranged) + CH3CHCH2CH3 + 2 e⁻", "eV": {"ωB97M-V": 8.1, "PBE0-D3(BJ)": 7.97, "r²SCAN-D4": 7.81, "B2GP-PLYP-D3(BJ)": 8.05, "CCSD(T)": 8.27}, "agreement": "They agree on its sign, and span 0.46 eV (6% of ωB97M-V's).", "of_which_eV": {"zero-point": -0.2, "spin–orbit": 0.0}, "dissociation_energy_of_HNsBu2⁺_into_these_in_ωB97M-V_eV": 0.49}, {"dissociative ionisation": "e⁻ + HNsBu2 → CH3CH2CH(CH3)NH + CH3CHCH2CH3⁺ + 2 e⁻", "eV": {"ωB97M-V": 10.52, "PBE0-D3(BJ)": 10.44, "r²SCAN-D4": 10.26, "B2GP-PLYP-D3(BJ)": 10.52, "CCSD(T)": 10.73}, "agreement": "They agree on its sign, and span 0.47 eV (4% of ωB97M-V's).", "of_which_eV": {"zero-point": -0.3, "spin–orbit": 0.0}, "dissociation_energy_of_HNsBu2⁺_into_these_in_ωB97M-V_eV": 2.9}, {"dissociative attachment": "e⁻ + HNsBu2 → CH3CH2CH(CH3)NH⁻ + CH3CHCH2CH3", "eV": {"ωB97M-V": 2.67, "PBE0-D3(BJ)": 2.6, "r²SCAN-D4": 2.32, "B2GP-PLYP-D3(BJ)": 2.6, "CCSD(T)": 2.64}, "agreement": "They agree on its sign, and span 0.35 eV (13% of ωB97M-V's).", "of_which_eV": {"zero-point": -0.37, "spin–orbit": 0.0}}, {"dissociative attachment": "e⁻ + HNsBu2 → CH3CH2CH(CH3)NH + CH3CHCH2CH3⁻", "eV": {"ωB97M-V": 3.61, "PBE0-D3(BJ)": 3.54, "r²SCAN-D4": 3.31, "B2GP-PLYP-D3(BJ)": 3.58, "CCSD(T)": 3.6}, "agreement": "They agree on its sign, and span 0.30 eV (8% of ωB97M-V's).", "of_which_eV": {"zero-point": -0.36, "spin–orbit": 0.0}}, {"ion pair": "e⁻ + HNsBu2 → CH3CH2CH(CH3)NH⁺ (rearranged) + CH3CHCH2CH3⁻ + e⁻", "eV": {"ωB97M-V": 8.29, "PBE0-D3(BJ)": 8.27, "r²SCAN-D4": 8.12, "B2GP-PLYP-D3(BJ)": 8.29, "CCSD(T)": 8.38}, "agreement": "They agree on its sign, and span 0.26 eV (3% of ωB97M-V's).", "of_which_eV": {"zero-point": -0.25, "spin–orbit": 0.0}}]}, {"parts": [{"species": "NsBu2", "name": "di-sec-butylaminyl radical", "spins": {"NsBu2": "doublet", "NsBu2⁺": "singlet", "NsBu2⁻": "singlet"}, "in_ωB97M-V_eV": {"adiabatic ionisation energy, to NsBu2⁺ (rearranged)": 4.5, "adiabatic electron affinity": 0.82}, "notes": ["NsBu2⁺ has 1 stretched or broken C–H bond (1.97 Å) and 1 new N–H contact at a bonding distance (1.02 Å).", "In the search's def2-SVP, the lowest form with the neutral's bonds is a singlet 3.7 eV higher, which may not be a minimum."]}, {"species": "H", "name": "hydrogen atom", "spins": {"H": "doublet", "H⁺": "singlet", "H⁻": "singlet"}, "in_ωB97M-V_eV": {"adiabatic ionisation energy": 13.45, "adiabatic electron affinity": 0.76}}], "thresholds": [{"bond dissociation energy at 0 K": "HNsBu2 → NsBu2 + H", "eV": {"ωB97M-V": 3.91, "PBE0-D3(BJ)": 3.76, "r²SCAN-D4": 3.66, "B2GP-PLYP-D3(BJ)": 3.83, "CCSD(T)": 3.92}, "agreement": "They agree on its sign, and span 0.26 eV (7% of ωB97M-V's).", "of_which_eV": {"zero-point": -0.37, "spin–orbit": 0.0}}, {"dissociative ionisation": "e⁻ + HNsBu2 → NsBu2⁺ (rearranged) + H + 2 e⁻", "eV": {"ωB97M-V": 8.41, "PBE0-D3(BJ)": 8.29, "r²SCAN-D4": 8.3, "B2GP-PLYP-D3(BJ)": 8.32, "CCSD(T)": 8.51}, "agreement": "They agree on its sign, and span 0.22 eV (3% of ωB97M-V's).", "of_which_eV": {"zero-point": -0.28, "spin–orbit": 0.0}, "dissociation_energy_of_HNsBu2⁺_into_these_in_ωB97M-V_eV": 0.8}, {"dissociative ionisation": "e⁻ + HNsBu2 → NsBu2 + H⁺ + 2 e⁻", "eV": {"ωB97M-V": 17.36, "PBE0-D3(BJ)": 17.39, "r²SCAN-D4": 17.26, "B2GP-PLYP-D3(BJ)": 17.41, "CCSD(T)": 17.52}, "agreement": "They agree on its sign, and span 0.26 eV (1% of ωB97M-V's).", "of_which_eV": {"zero-point": -0.37, "spin–orbit": 0.0}, "dissociation_energy_of_HNsBu2⁺_into_these_in_ωB97M-V_eV": 9.75}, {"dissociative attachment": "e⁻ + HNsBu2 → NsBu2⁻ + H", "eV": {"ωB97M-V": 3.09, "PBE0-D3(BJ)": 3.04, "r²SCAN-D4": 2.92, "B2GP-PLYP-D3(BJ)": 3.02, "CCSD(T)": 3.02}, "agreement": "They agree on its sign, and span 0.17 eV (6% of ωB97M-V's).", "of_which_eV": {"zero-point": -0.49, "spin–orbit": 0.0}}, {"dissociative attachment": "e⁻ + HNsBu2 → NsBu2 + H⁻", "eV": {"ωB97M-V": 3.14, "PBE0-D3(BJ)": 3.17, "r²SCAN-D4": 2.98, "B2GP-PLYP-D3(BJ)": 3.33, "CCSD(T)": 3.2}, "agreement": "They agree on its sign, and span 0.35 eV (11% of ωB97M-V's).", "of_which_eV": {"zero-point": -0.37, "spin–orbit": 0.0}}, {"ion pair": "e⁻ + HNsBu2 → NsBu2⁺ (rearranged) + H⁻ + e⁻", "eV": {"ωB97M-V": 7.65, "PBE0-D3(BJ)": 7.7, "r²SCAN-D4": 7.62, "B2GP-PLYP-D3(BJ)": 7.81, "CCSD(T)": 7.79}, "agreement": "They agree on its sign, and span 0.19 eV (2% of ωB97M-V's).", "of_which_eV": {"zero-point": -0.28, "spin–orbit": 0.0}}]}, {"parts": [{"species": "CH3CH2CH(CH3)NHC(CH3)CH2CH3", "spins": {"CH3CH2CH(CH3)NHC(CH3)CH2CH3": "doublet", "CH3CH2CH(CH3)NHC(CH3)CH2CH3⁺": "singlet", "CH3CH2CH(CH3)NHC(CH3)CH2CH3⁻": "singlet"}, "in_ωB97M-V_eV": {"adiabatic ionisation energy": 4.61, "adiabatic electron affinity": -0.03}}, {"species": "H", "name": "hydrogen atom", "spins": {"H": "doublet", "H⁺": "singlet", "H⁻": "singlet"}, "in_ωB97M-V_eV": {"adiabatic ionisation energy": 13.45, "adiabatic electron affinity": 0.76}}], "thresholds": [{"bond dissociation energy at 0 K": "HNsBu2 → CH3CH2CH(CH3)NHC(CH3)CH2CH3 + H", "eV": {"ωB97M-V": 3.8, "PBE0-D3(BJ)": 3.61, "r²SCAN-D4": 3.56, "B2GP-PLYP-D3(BJ)": 3.72, "CCSD(T)": 3.85}, "agreement": "They agree on its sign, and span 0.29 eV (8% of ωB97M-V's).", "of_which_eV": {"zero-point": -0.36, "spin–orbit": 0.0}}, {"dissociative ionisation": "e⁻ + HNsBu2 → CH3CH2CH(CH3)NHC(CH3)CH2CH3⁺ + H + 2 e⁻", "eV": {"ωB97M-V": 8.41, "PBE0-D3(BJ)": 8.29, "r²SCAN-D4": 8.3, "B2GP-PLYP-D3(BJ)": 8.32, "CCSD(T)": 8.51}, "agreement": "They agree on its sign, and span 0.22 eV (3% of ωB97M-V's).", "of_which_eV": {"zero-point": -0.28, "spin–orbit": 0.0}, "dissociation_energy_of_HNsBu2⁺_into_these_in_ωB97M-V_eV": 0.8}, {"dissociative ionisation": "e⁻ + HNsBu2 → CH3CH2CH(CH3)NHC(CH3)CH2CH3 + H⁺ + 2 e⁻", "eV": {"ωB97M-V": 17.25, "PBE0-D3(BJ)": 17.25, "r²SCAN-D4": 17.17, "B2GP-PLYP-D3(BJ)": 17.3, "CCSD(T)": 17.45}, "agreement": "They agree on its sign, and span 0.28 eV (2% of ωB97M-V's).", "of_which_eV": {"zero-point": -0.36, "spin–orbit": 0.0}, "dissociation_energy_of_HNsBu2⁺_into_these_in_ωB97M-V_eV": 9.64}, {"dissociative attachment": "e⁻ + HNsBu2 → CH3CH2CH(CH3)NHC(CH3)CH2CH3⁻ + H", "eV": {"ωB97M-V": 3.83, "PBE0-D3(BJ)": 3.77, "r²SCAN-D4": 3.67, "B2GP-PLYP-D3(BJ)": 3.78, "CCSD(T)": 3.78}, "agreement": "They agree on its sign, and span 0.16 eV (4% of ωB97M-V's).", "of_which_eV": {"zero-point": -0.49, "spin–orbit": 0.0}}, {"dissociative attachment": "e⁻ + HNsBu2 → CH3CH2CH(CH3)NHC(CH3)CH2CH3 + H⁻", "eV": {"ωB97M-V": 3.04, "PBE0-D3(BJ)": 3.03, "r²SCAN-D4": 2.89, "B2GP-PLYP-D3(BJ)": 3.21, "CCSD(T)": 3.12}, "agreement": "They agree on its sign, and span 0.32 eV (11% of ωB97M-V's).", "of_which_eV": {"zero-point": -0.36, "spin–orbit": 0.0}}, {"ion pair": "e⁻ + HNsBu2 → CH3CH2CH(CH3)NHC(CH3)CH2CH3⁺ + H⁻ + e⁻", "eV": {"ωB97M-V": 7.65, "PBE0-D3(BJ)": 7.71, "r²SCAN-D4": 7.62, "B2GP-PLYP-D3(BJ)": 7.81, "CCSD(T)": 7.79}, "agreement": "They agree on its sign, and span 0.19 eV (2% of ωB97M-V's).", "of_which_eV": {"zero-point": -0.28, "spin–orbit": 0.0}}]}, {"parts": [{"species": "CH3CH2CHNHCH(CH3)CH2CH3", "spins": {"CH3CH2CHNHCH(CH3)CH2CH3": "doublet", "CH3CH2CHNHCH(CH3)CH2CH3⁺": "singlet", "CH3CH2CHNHCH(CH3)CH2CH3⁻": "singlet"}, "in_ωB97M-V_eV": {"adiabatic ionisation energy": 4.93, "adiabatic electron affinity": -0.25}}, {"species": "CH3", "name": "methyl radical", "spins": {"CH3": "doublet", "CH3⁺": "singlet", "CH3⁻": "singlet"}, "in_ωB97M-V_eV": {"adiabatic ionisation energy": 9.74, "adiabatic electron affinity": 0.05}}], "thresholds": [{"bond dissociation energy at 0 K": "HNsBu2 → CH3CH2CHNHCH(CH3)CH2CH3 + CH3", "eV": {"ωB97M-V": 3.42, "PBE0-D3(BJ)": 3.26, "r²SCAN-D4": 3.02, "B2GP-PLYP-D3(BJ)": 3.3, "CCSD(T)": 3.44}, "agreement": "They agree on its sign, and span 0.42 eV (12% of ωB97M-V's).", "of_which_eV": {"zero-point": -0.33, "spin–orbit": 0.0}}, {"dissociative ionisation": "e⁻ + HNsBu2 → CH3CH2CHNHCH(CH3)CH2CH3⁺ + CH3 + 2 e⁻", "eV": {"ωB97M-V": 8.35, "PBE0-D3(BJ)": 8.26, "r²SCAN-D4": 8.08, "B2GP-PLYP-D3(BJ)": 8.21, "CCSD(T)": 8.39}, "agreement": "They agree on its sign, and span 0.31 eV (4% of ωB97M-V's).", "of_which_eV": {"zero-point": -0.24, "spin–orbit": 0.0}, "dissociation_energy_of_HNsBu2⁺_into_these_in_ωB97M-V_eV": 0.73}, {"dissociative ionisation": "e⁻ + HNsBu2 → CH3CH2CHNHCH(CH3)CH2CH3 + CH3⁺ + 2 e⁻", "eV": {"ωB97M-V": 13.15, "PBE0-D3(BJ)": 13.25, "r²SCAN-D4": 13.17, "B2GP-PLYP-D3(BJ)": 13.07, "CCSD(T)": 13.25}, "agreement": "They agree on its sign, and span 0.18 eV (1% of ωB97M-V's).", "of_which_eV": {"zero-point": -0.29, "spin–orbit": 0.0}, "dissociation_energy_of_HNsBu2⁺_into_these_in_ωB97M-V_eV": 5.54}, {"dissociative attachment": "e⁻ + HNsBu2 → CH3CH2CHNHCH(CH3)CH2CH3⁻ + CH3", "eV": {"ωB97M-V": 3.67, "PBE0-D3(BJ)": 3.66, "r²SCAN-D4": 3.39, "B2GP-PLYP-D3(BJ)": 3.63, "CCSD(T)": 3.62}, "agreement": "They agree on its sign, and span 0.28 eV (8% of ωB97M-V's).", "of_which_eV": {"zero-point": -0.43, "spin–orbit": 0.0}}, {"dissociative attachment": "e⁻ + HNsBu2 → CH3CH2CHNHCH(CH3)CH2CH3 + CH3⁻", "eV": {"ωB97M-V": 3.37, "PBE0-D3(BJ)": 3.34, "r²SCAN-D4": 3.15, "B2GP-PLYP-D3(BJ)": 3.35, "CCSD(T)": 3.39}, "agreement": "They agree on its sign, and span 0.24 eV (7% of ωB97M-V's).", "of_which_eV": {"zero-point": -0.36, "spin–orbit": 0.0}}, {"ion pair": "e⁻ + HNsBu2 → CH3CH2CHNHCH(CH3)CH2CH3⁺ + CH3⁻ + e⁻", "eV": {"ωB97M-V": 8.29, "PBE0-D3(BJ)": 8.34, "r²SCAN-D4": 8.21, "B2GP-PLYP-D3(BJ)": 8.26, "CCSD(T)": 8.34}, "agreement": "They agree on its sign, and span 0.13 eV (2% of ωB97M-V's).", "of_which_eV": {"zero-point": -0.27, "spin–orbit": 0.0}}]}], "notes": ["In ωB97M-V the lowest dissociative ionisation here is e⁻ + HNsBu2 → CH3CH2CH(CH3)NH⁺ (rearranged) + CH3CHCH2CH3 + 2 e⁻, at 8.10 eV. It's the lowest in the other methods too.", "Of the thresholds given, the lowest whose ion keeps its own bonds is e⁻ + HNsBu2 → CH3CH2CHNHCH(CH3)CH2CH3⁺ + CH3 + 2 e⁻, at 8.35 eV.", "In ωB97M-V the lowest dissociative attachment here is e⁻ + HNsBu2 → CH3CH2CH(CH3)NH⁻ + CH3CHCH2CH3, at 2.67 eV. It's the lowest in the other methods too."]}, "structures": [{"species": "HNsBu2", "spin": "singlet", "in_ωB97X-D3(BJ)": {"parts": [{"part": "CH3", "count": 1, "distances_Å": {"C–H": [1.1, 1.102, 1.103]}, "Hirshfeld_charge_e": -0.01}, {"part": "CH2", "count": 2, "distances_Å": {"C–C": 1.526, "C–H": [1.104, 1.106]}, "Hirshfeld_charge_e": 0.0}, {"part": "CH", "count": 1, "distances_Å": {"C–C": 1.533, "C–H": 1.104}, "Hirshfeld_charge_e": 0.05}, {"part": "CH3", "count": 3, "distances_Å": {"C–C": 1.533, "C–H": [1.101, 1.102, 1.104]}, "Hirshfeld_charge_e": -0.01}, {"part": "NH", "count": 1, "distances_Å": {"C–N": [1.465, 1.466], "N–H": 1.013}, "Hirshfeld_charge_e": -0.09}, {"part": "CH", "count": 1, "distances_Å": {"C–H": 1.112}, "Hirshfeld_charge_e": 0.03}], "zero_point_energy_eV": 7.189, "atoms_Å": "C 0.000 0.000 0.000; C 0.375 1.167 -0.909; C 1.786 1.711 -0.653; C 2.031 3.010 -1.430; N 2.778 0.675 -0.957; C 4.080 0.826 -0.301; C 4.015 0.243 1.110; C 5.167 0.133 -1.129; C 5.466 0.804 -2.470; H -0.001 0.310 1.058; H 0.725 -0.820 -0.108; H -1.004 -0.387 -0.236; H -0.351 1.990 -0.788; H 0.311 0.856 -1.968; H 1.870 1.928 0.426; H 1.894 2.840 -2.512; H 1.329 3.803 -1.123; H 3.054 3.385 -1.273; H 2.895 0.626 -1.962; H 4.361 1.898 -0.220; H 4.958 0.417 1.654; H 3.200 0.696 1.694; H 3.829 -0.842 1.061; H 4.865 -0.918 -1.286; H 6.091 0.104 -0.528; H 6.287 0.292 -2.995; H 5.762 1.856 -2.329; H 4.597 0.795 -3.149"}}, {"species": "HNsBu2⁺", "spin": "doublet", "⟨S²⟩_in_ωB97M-V": 0.75, "starts_relaxed": {"by the learned potential": 66, "by DFT": 3}, "in_ωB97X-D3(BJ)": {"parts": [{"part": "CH3", "count": 1, "distances_Å": {"C–H": [1.099, 1.102, 1.103]}, "Hirshfeld_charge_e": 0.06, "Hirshfeld_spin": 0.01}, {"part": "CH2", "count": 2, "distances_Å": {"C–C": 1.527, "C–H": [1.101, 1.105]}, "Hirshfeld_charge_e": 0.07, "Hirshfeld_spin": 0.02}, {"part": "CH", "count": 1, "distances_Å": {"C–C": 1.532, "C–H": 1.103}, "Hirshfeld_charge_e": 0.11, "Hirshfeld_spin": 0.06}, {"part": "CH3", "count": 2, "distances_Å": {"C–C": 1.546, "C–H": [1.099, 1.1, 1.1]}, "Hirshfeld_charge_e": 0.12, "Hirshfeld_spin": 0.08}, {"part": "NH", "count": 1, "distances_Å": {"C–N": [1.444, 1.445], "N–H": 1.022}, "Hirshfeld_charge_e": 0.28, "Hirshfeld_spin": 0.68}, {"part": "CH", "count": 1, "distances_Å": {"C–H": 1.103}, "Hirshfeld_charge_e": 0.11, "Hirshfeld_spin": 0.05}, {"part": "CH3", "count": 1, "distances_Å": {"C–C": 1.527, "C–H": [1.099, 1.102, 1.103]}, "Hirshfeld_charge_e": 0.06, "Hirshfeld_spin": 0.01}], "zero_point_energy_eV": 7.168, "atoms_Å": "C 0.000 0.000 0.000; C 0.053 0.886 -1.243; C 1.251 1.840 -1.266; C 1.247 2.783 -2.491; N 2.485 1.090 -1.304; C 3.704 1.448 -0.616; C 3.708 0.701 0.738; C 4.920 1.112 -1.486; C 4.973 1.899 -2.794; H -0.035 0.604 0.921; H 0.871 -0.674 0.068; H -0.899 -0.633 -0.015; H -0.852 1.510 -1.308; H 0.066 0.277 -2.164; H 1.291 2.449 -0.348; H 1.223 2.208 -3.429; H 0.339 3.401 -2.437; H 2.123 3.446 -2.494; H 2.497 0.234 -1.863; H 3.641 2.532 -0.425; H 4.603 1.015 1.293; H 2.819 0.946 1.337; H 3.754 -0.388 0.585; H 4.931 0.024 -1.676; H 5.814 1.320 -0.877; H 5.883 1.650 -3.357; H 4.983 2.984 -2.607; H 4.114 1.675 -3.449"}}], "run_times": ["ωB97X-D3(BJ) relaxations of a neutral species, with its vibrations, and its single points in four functionals and with spin–orbit coupling, and its ions at that structure, its Hartree–Fock orbitals and its dipole in small fields, in PySCF, 5 runs (21 to 28 atoms): 988 to 2,173 s each on 8 vCPUs (AMD EPYC).", "CCSD(T) in a quadruple-zeta basis, in PySCF, 13 runs (24 to 28 atoms): 860 to 13,248 s each on 32 vCPUs (AMD EPYC, Intel Xeon).", "CCSD(T) in a quadruple-zeta basis, in PySCF, with no result as it ran out of memory, 6 runs: 2,827 to 6,329 s each on 32 vCPUs (AMD EPYC, Intel Xeon).", "CCSD(T) in a quadruple-zeta basis, in PySCF, 6 runs (27 to 28 atoms): 10,804 to 17,381 s each on 60 vCPUs (Intel Xeon).", "search over the ions' shapes, conformers and spins, with the learned potential OrbMol-v2, 9 runs (4 to 28 atoms): 24 to 741 s each on 4 vCPUs (AMD EPYC).", "ωB97X-D3(BJ) relaxations of a cation, with its vibrations, and its single points in four functionals and with spin–orbit coupling, in PySCF, 5 runs (21 to 28 atoms): 467 to 1,957 s each on 8 vCPUs (AMD EPYC).", "ωB97X-D3(BJ) relaxations of an anion, in PySCF (28 atoms): 279 s on 8 vCPUs (AMD EPYC).", "search over shapes, conformers and spins, with the learned potential OrbMol-v2, 5 runs (13 to 27 atoms): 28 to 86 s each on 4 vCPUs (AMD EPYC).", "CCSD(T) in a quadruple-zeta basis, in PySCF, 5 runs (21 atoms): 609 to 4,905 s each on 16 vCPUs (AMD EPYC).", "ωB97X-D3(BJ) relaxations of an anion, with its vibrations, and its single points in four functionals and with spin–orbit coupling, in PySCF, 4 runs (21 to 27 atoms): 621 to 1,645 s each on 8 vCPUs (AMD EPYC).", "ωB97X-D3(BJ) relaxations of a neutral species, with its vibrations, and its single points in four functionals and with spin–orbit coupling, and its ions at that structure, its Hartree–Fock orbitals and its dipole in small fields, in PySCF, 5 runs (1 to 15 atoms): 6 to 893 s each on 4 vCPUs (AMD EPYC).", "CCSD(T) in a quadruple-zeta basis, in PySCF, 9 runs (1 to 7 atoms): 4 to 39 s each on 4 vCPUs (AMD EPYC).", "ωB97X-D3(BJ) relaxations of a cation, with its vibrations, and its single points in four functionals and with spin–orbit coupling, in PySCF, 5 runs (1 to 15 atoms): 4 to 385 s each on 4 vCPUs (AMD EPYC).", "ωB97X-D3(BJ) relaxations of an anion, with its vibrations, and its single points in four functionals and with spin–orbit coupling, in PySCF, 5 runs (1 to 15 atoms): 4 to 610 s each on 4 vCPUs (AMD EPYC, Intel Xeon).", "CCSD(T) in a quadruple-zeta basis, in PySCF, 9 runs (13 to 15 atoms): 41 to 998 s each on 8 vCPUs (AMD EPYC)."]}